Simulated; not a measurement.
{"formula": "SmAsS", "space_group": "Pnma", "property": "phonon-limited electrical resistivity", "method": {"name": "An attempt at harmonic phonons and their coupling to the electrons by linear response in r²SCAN, without spin–orbit coupling", "program": "our DFT code", "known_error": "In our tests it gave 0.35 to 1.6 times the measured resistivities of 37 compounds, and typically 0.85 times, but no crystal in those tests has 4f moments."}, "notes": ["The remaining notes are on the crystal's structure and ground state.", "Sm is calculated as trivalent, with its 4f electrons held in the core, so their moment and levels are left out. Its PAW file is pslibrary's, regenerated with an added f projector that was set by agreement with VASP.", "Sm's empty 4f level may really lie below the conduction band, and narrow the gap."], "caution": "The crystal's structure or ground state is in some doubt; see the notes after the results.", "values": {"resistivity_300K_microohm_cm": null}, "structure": {"cell": {"a": 17.316, "b": 3.872, "c": 3.919}, "sites": [["Sm", "4c", 0.1454, 0.25, 0.2666], ["As", "4c", 0.0016, 0.25, 0.7886], ["S", "4c", 0.3132, 0.25, 0.2641]], "relaxed_in": "r²SCAN", "starting_structure": "a measured one from the Crystallography Open Database"}, "ground_state": {"method": "r²SCAN", "program": "our DFT code", "energy_above_hull_meV_per_atom": 0, "magnetic_order_without_4f_moments": "none"}, "notes_on_the_results": {"notes": ["No value is given. On its mesh of k-points, and without spin–orbit coupling, r²SCAN gives it a gap of about 0.7 eV, so the linear response wasn't started. The crystal may be a semiconductor, or a semimetal whose small pockets that mesh misses.", "The remaining notes are on the crystal's structure and ground state.", "The ground state's bands, in r²SCAN, touch or overlap only slightly, and that functional can close a real gap."]}, "run_times": {"this_property": ["Our DFT code, r²SCAN single point, 3 runs (12 atoms): from 15 s (32 k-points) to 26 s (192 k-points) on 4 vCPUs (Intel Xeon), summing to 65 s.", "Our DFT code, r²SCAN relaxation (12 atoms, 64 k-points, 7 steps): 24 s on 4 vCPUs (Intel Xeon).", "Our DFT code, r²SCAN relaxation (12 atoms, 160 k-points, 7 steps): 31 s on 16 vCPUs (Intel Xeon).", "Together these used 14 vCPU-minutes."]}}